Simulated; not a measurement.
{"formula": "NbFe2", "space_group": "P6_3/mmc", "property": "plasma frequency and Fermi velocity", "method": {"name": "r²SCAN", "program": "The DFT code and BoltzTraP2 26.3.1", "known_error": "In our tests on 28 metals, its plasma frequencies missed the measured ones by 13% in the median and were mostly too high, most of all in the magnets Fe and FeSn, at 1.7 and 2.6 times the measured."}, "notes": ["BoltzTraP2 interpolated the bands from 4437 irreducible k-points. The sums over the Fermi surface are at 300 K, without spin–orbit coupling. The plasma frequency is Drude's, unscreened. All electrons are taken to have one mean free path λ, which isn't calculated. Correlations that make electrons heavier are left out.", "These are the figures of the magnetic order that is given, and can change much with that order.", "The remaining notes are on the crystal's structure and ground state.", "r²SCAN puts the magnetic metals Cr, Fe and Co too low in energy beside many of their compounds, so one that has been made can seem unstable, most of all where that element is among its competing phases.", "r²SCAN can give a metal moments that are too large, or that the real one lacks, and can choose the wrong order."], "values": {"plasma_frequency_eV": 2.75, "rms_fermi_velocity_1e5_m_per_s": 2.18, "resistivity_times_mean_free_path_1e-16_ohm_m2": 15.7, "lowest_plasma_frequency_eV": 2.64, "highest_plasma_frequency_eV": 2.8, "resistivity_times_mean_free_path_along_best_axis_1e-16_ohm_m2": 15.4, "resistivity_times_mean_free_path_along_worst_axis_1e-16_ohm_m2": 16.3, "spin_polarisation_of_current_percent": 10}, "structure": {"cell": {"a": 4.889, "c": 7.955}, "sites": [["Nb", "4f", "1/3", "2/3", 0.0568], ["Fe", "2a", 0, 0, 0], ["Fe", "6h", 0.8311, 0.6622, 0.25]], "relaxed_in": "r²SCAN", "starting_structure": "a calculated one from the Materials Project"}, "ground_state": {"method": "r²SCAN", "program": "dft", "energy_above_hull_meV_per_atom": 3, "magnetic_order": "ferromagnetic"}, "notes_on_the_results": {"notes": ["The plasma frequency is 2.80 eV in the ab plane and 2.64 along c, with a root mean square of 2.75.", "The resistivity times λ is 15.4 × 10⁻¹⁶ Ω m² in the ab plane and 16.3 along c, with a harmonic mean of 15.7.", "The mean plasma frequency is 2.03 eV for the majority spin and 1.85 eV for the minority spin, which add in squares. In these sums the two spins have 0.60 and 0.24 states per eV and atom, with root-mean-square velocities of 1.90 and 2.76 × 10⁵ m/s. With one relaxation time, the current's spin polarisation is 10%, in favour of the majority spin."]}, "run_times": {"this_property": ["r²SCAN single point with band energies, 28 runs (12 atoms, 700 k-points, spin-polarised): from 30 s (bands at 56 k-points) to 73 s (bands at 320 k-points) on 16 vCPUs (AMD EPYC), summing to 24 min.", "BoltzTraP2, band interpolation and Boltzmann transport, 5 runs (12 atoms): from 7 s (21 bands, 56 irreducible k-points) to 45 s (22 bands, 1,596 irreducible k-points) on 4 vCPUs (AMD EPYC), summing to 82 s.", "BoltzTraP2, band interpolation and Boltzmann transport (12 atoms, 22 bands, 4,437 irreducible k-points): 2.8 min on 32 vCPUs (AMD EPYC).", "Together these used 7.9 vCPU-hours."]}}